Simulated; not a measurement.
{"material": "amorphous Ge₃₁As₁₈Se₂₇Te₂₄", "family": "selector and phase-change alloys", "design": {"base": "Te", "second": "Ge", "second_percent": 31, "third": "Se", "third_percent": 27, "fourth": "As", "fourth_percent": 18}, "nominal_atomic_percent": {"As": 18.0, "Ge": 31.0, "Se": 27.0, "Te": 24.0}, "method": "One cell of this glass, which learned potentials quenched from the melt and DFT then relaxed. One cell's values scatter about the glass's. The melts were cooled under a load, which was chosen to bring six trial glasses near their measured densities. So fast a quench leaves more disorder than a real glass has, and the composition may really crystallise or unmix. VASP then calculated the cells in r²SCAN+rVV10 at one k-point, without spin. A cell counts as relaxed if no force is over 0.15 eV/Å. A learned potential proposes how the ions follow a strain or a field, and directions in which it slides are pinned. That can leave one cell's modulus a fifth too high. The moduli are Voigt's averages, an upper bound. Neighbours are counted within 0.4 Å of the sum of their covalent radii but not across four-membered rings, and their means are over the atoms. The mean bond length averages each kind of bond's median. The formation energy is from the elements' crystals and molecules, whose runs had their own cutoff and k-meshes, with no correction. The electrons' responses are plain r²SCAN's. The spectrum is of independent electrons on a finer mesh, with the empty bands raised by HSE06's shift. Tauc's line is fitted where α is 100,000 to 400,000 per cm. The index is at 1550 nm, from that spectrum alone. The index leaves out the defects' absorption, below the Tauc gap or under 0.25 eV in r²SCAN. A nearly gapless cell's index can be a fifth from the others'.", "check_against_measurements": {"summary": "Against measurements on chalcogenide films and glasses, this method's mean error, and its root-mean-square error in a change, were: density 3% low and 4% (32 cases, and 1 with no value); Young's modulus 14% low and 20% (32 cases); index 7% high and 11% (18 cases); dielectric constant κ 4% high and 24% (8 cases, and 2 with no value); Tauc gap 22% low and 29% (27 cases). Over amorphous materials of all sorts, they were 1% high and 2% for 50 bond lengths, and 1% high and 13% for 53 coordination numbers. Between like materials the Tauc gap did no better than predicting no change. There were too few cases to judge dielectric constant κ. No formation energy or thermal conductivity was compared.", "properties": {"density": {"bar": "met", "least_change_taken_as_resolved": "10%"}, "Young's modulus": {"bar": "missed, with an error in a change of 20%, against a bar of 13% and 44% for predicting no change", "least_change_taken_as_resolved": "22%"}, "refractive index": {"bar": "missed, with an error in a change of 11%, against a bar of 3.5% and 22% for predicting no change", "least_change_taken_as_resolved": "13%"}, "mean bond length": {"bar": "missed, with an error in a change of 2.7% among films, against a bar of 2% and 22% for predicting no change", "least_change_taken_as_resolved": "4%"}, "mean coordination number": {"bar": "missed, with an error in a change of 13% (15% among films), against a bar of 10% and 69% for predicting no change", "least_change_taken_as_resolved": "17%"}}, "failed": {"Tauc gap, between like materials": "an error in a change of 29%, against a bar of 9% and 24% for predicting no change"}}, "atoms_in_the_cell": {"As": 18, "Ge": 31, "Se": 27, "Te": 24}, "density_g_per_cm3": 4.845, "youngs_modulus_gpa": 20.981, "mean_coordination": 2.84, "mean_bond_length_angstrom": 2.532, "formation_energy_ev_per_atom": -0.025, "bulk_modulus_gpa": 14.886, "shear_modulus_gpa": 8.292, "failures": [], "structure_from_the_learned_potential": {"cubic_cell_side_angstrom": 14.456, "positions_angstrom": {"As": [[4.161, 4.854, 8.422], [14.286, 3.776, 12.148], [4.988, 8.918, 8.7], [10.5, 12.647, 12.448], [6.572, 10.657, 7.821], [2.325, 12.381, 12.809], [9.966, 2.152, 0.002], [9.529, 3.057, 8.657], [3.143, 5.287, 13.942], [10.175, 2.076, 6.429], [2.691, 14.22, 11.199], [9.4, 9.798, 1.598], [3.78, 3.933, 3.164], [2.527, 5.633, 1.879], [5.123, 10.038, 10.994], [10.982, 9.626, 3.55], [0.591, 2.9, 8.454], [11.87, 3.826, 11.666]], "Ge": [[8.691, 10.024, 8.965], [2.661, 10.417, 11.308], [7.167, 8.636, 14.08], [12.666, 11.58, 9.216], [9.266, 1.371, 2.279], [2.747, 1.831, 2.334], [5.677, 1.359, 8.756], [9.526, 12.168, 0.976], [3.927, 7.685, 2.793], [6.673, 6.384, 6.944], [3.251, 13.614, 7.266], [0.343, 5.365, 8.774], [10.749, 10.168, 12.146], [2.642, 3.422, 7.169], [10.076, 12.857, 6.526], [9.107, 6.598, 6.712], [1.225, 8.605, 6.632], [0.958, 13.17, 9.824], [0.007, 3.373, 4.649], [5.607, 5.128, 14.259], [0.109, 3.337, 1.086], [13.606, 11.715, 5.214], [3.14, 7.665, 13.405], [5.345, 10.197, 0.525], [7.138, 3.18, 10.083], [12.25, 3.344, 1.992], [1.436, 11.331, 4.256], [8.694, 3.665, 5.204], [3.904, 12.843, 1.848], [7.811, 2.666, 13.371], [9.557, 10.555, 5.406]], "Se": [[12.594, 9.65, 10.816], [10.361, 4.334, 0.885], [1.53, 10.896, 9.279], [9.676, 5.753, 4.585], [6.531, 7.129, 9.236], [12.398, 11.515, 3.137], [13.029, 4.949, 3.634], [3.111, 9.222, 0.739], [13.386, 2.888, 6.743], [8.766, 9.117, 11.147], [13.361, 13.437, 10.876], [5.306, 11.115, 2.737], [8.281, 12.479, 13.422], [8.544, 0.312, 6.355], [7.588, 1.218, 11.515], [13.446, 9.854, 6.607], [10.173, 5.38, 8.51], [1.376, 8.549, 12.094], [7.606, 2.781, 3.32], [11.409, 1.466, 3.271], [2.107, 4.607, 5.034], [4.553, 0.324, 2.985], [6.786, 3.979, 6.698], [5.289, 7.971, 12.267], [11.625, 12.887, 0.123], [0.973, 14.135, 7.637], [14.11, 5.225, 14.01]], "Te": [[11.103, 8.769, 14.355], [4.257, 1.466, 6.351], [0.579, 1.036, 3.582], [13.956, 6.539, 6.653], [1.289, 8.74, 3.879], [12.501, 13.828, 6.355], [7.541, 5.11, 12.405], [6.562, 6.815, 1.578], [7.092, 9.662, 5.441], [9.849, 12.389, 9.148], [4.559, 7.205, 5.764], [2.722, 1.585, 14.121], [2.53, 6.443, 9.721], [1.343, 12.451, 1.889], [13.075, 5.989, 10.655], [14.394, 1.287, 13.739], [3.65, 11.622, 5.667], [5.72, 2.609, 0.562], [4.652, 13.353, 9.626], [4.068, 2.937, 10.281], [4.783, 12.595, 13.729], [8.368, 13.451, 2.874], [11.654, 1.989, 9.832], [10.451, 8.825, 7.339]]}}, "structure_relaxed_by_dft": {"cubic_cell_side_angstrom": 14.446, "positions_angstrom": {"As": [[4.095, 4.653, 8.565], [14.358, 3.514, 12.248], [4.939, 8.903, 8.488], [10.377, 12.758, 12.435], [6.597, 10.635, 7.604], [2.24, 12.238, 12.736], [10.118, 2.144, 14.362], [9.557, 3.216, 8.751], [3.255, 5.291, 13.876], [10.031, 2.043, 6.574], [2.677, 14.044, 11.095], [9.392, 9.72, 1.557], [4.202, 3.854, 2.746], [2.722, 5.577, 1.814], [5.033, 10.051, 10.842], [11.018, 9.203, 3.419], [0.462, 2.897, 8.414], [11.959, 3.84, 11.815]], "Ge": [[8.628, 10.056, 8.927], [2.572, 10.313, 11.207], [7.242, 8.689, 14.045], [12.463, 11.679, 9.07], [9.422, 1.485, 2.23], [2.78, 1.879, 2.33], [5.519, 1.416, 8.852], [9.617, 12.152, 1.118], [4.091, 7.621, 2.771], [6.628, 6.331, 6.867], [3.12, 13.672, 7.159], [0.211, 5.369, 8.833], [10.615, 10.285, 12.064], [2.51, 3.479, 7.131], [9.622, 12.89, 6.186], [9.054, 6.587, 6.749], [0.99, 8.64, 6.735], [0.831, 13.12, 9.76], [0.085, 3.571, 4.692], [5.764, 5.111, 14.131], [0.251, 3.485, 1.188], [13.36, 11.708, 5.116], [3.174, 7.654, 13.321], [5.357, 10.165, 0.481], [7.265, 2.963, 10.012], [12.321, 3.472, 1.93], [1.286, 11.338, 4.266], [8.754, 3.668, 5.225], [3.88, 12.81, 1.837], [7.827, 2.439, 13.275], [9.941, 10.333, 5.465]], "Se": [[12.448, 9.77, 10.704], [10.424, 4.387, 0.746], [1.361, 10.83, 9.226], [9.92, 5.706, 4.736], [6.491, 7.154, 9.145], [12.345, 11.188, 2.979], [13.275, 5.167, 3.44], [3.162, 9.13, 0.757], [13.295, 2.94, 6.652], [8.573, 9.276, 11.165], [13.233, 13.499, 10.794], [5.443, 11.188, 2.643], [8.248, 12.508, 13.596], [8.214, 0.597, 6.828], [7.814, 0.993, 11.324], [13.202, 9.839, 6.511], [10.036, 5.573, 8.701], [1.32, 8.473, 12.092], [7.724, 2.842, 3.271], [11.469, 1.73, 3.386], [2.064, 4.791, 5.201], [4.553, 0.286, 2.964], [6.789, 3.935, 6.645], [5.288, 8.001, 12.171], [11.633, 12.863, 0.081], [0.827, 14.068, 7.561], [14.297, 5.229, 13.913]], "Te": [[11.118, 8.867, 14.216], [4.161, 1.525, 6.312], [0.66, 1.173, 3.714], [13.634, 6.654, 6.852], [1.292, 8.741, 3.968], [12.184, 13.821, 6.1], [7.68, 4.917, 12.236], [6.626, 6.846, 1.524], [7.368, 9.589, 5.316], [9.746, 12.427, 9.002], [4.493, 7.131, 5.778], [2.71, 1.461, 14.129], [2.498, 6.393, 9.658], [1.318, 12.423, 1.855], [12.929, 6.022, 10.694], [14.353, 1.275, 13.85], [3.501, 11.571, 5.696], [5.714, 2.663, 0.649], [4.547, 13.159, 9.412], [3.677, 2.711, 10.333], [4.674, 12.551, 13.705], [8.569, 13.574, 3.006], [11.627, 2.058, 9.911], [10.434, 8.642, 7.601]]}}, "run_times": ["melt and quench on a learned NEP in LAMMPS, and an anneal on PET-MAD-S 1.6, 6 runs (100 atoms): 988 to 1,171 s each on 4 vCPUs (AMD EPYC).", "r²SCAN+rVV10 relaxation in VASP, 6 runs (100 atoms): 268 to 1,312 s each on 16 vCPUs (AMD EPYC, Intel Xeon).", "r²SCAN response to a field in VASP, 4 runs (100 atoms): 1,253 to 4,115 s each on 16 vCPUs (AMD EPYC, Intel Xeon).", "r²SCAN+rVV10 force constants in VASP, 4 runs (100 atoms): 514 to 703 s each on 16 vCPUs (AMD EPYC, Intel Xeon).", "r²SCAN+rVV10 elastic constants in VASP, 6 runs (100 atoms): 662 to 1,943 s each on 16 vCPUs (AMD EPYC, Intel Xeon).", "HSE06 levels in VASP, 4 runs (100 atoms): 141 to 266 s each on 16 vCPUs (AMD EPYC, Intel Xeon).", "r²SCAN optical spectrum in VASP, 4 runs (100 atoms): 523 to 840 s each on 16 vCPUs (AMD EPYC)."]}